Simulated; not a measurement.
{"formula": "Sc2RuPt", "space_group": "Fm-3m", "property": "Bader charges", "method": {"name": "r²SCAN, with Bader's analysis of the density", "program": "our DFT code", "known_error": "In our tests on over 100 crystals, our DFT code's and VASP's mean charges of an element differed by 0.01 e in the median, and by about 0.3 e at most, in perchlorates, where our DFT code's match a calculation with all the electrons."}, "notes": ["A Bader charge is not an oxidation state: in a salt it's usually smaller, and in an alloy it also counts how the atoms share the space.", "Our own script averages the atoms' charges, and gives any maximum of the density on a bond between two like atoms of a non-metal or metalloid to those atoms.", "Electrons between the atoms, as in an electride, count as an atom's unless the density has a maximum there.", "The values leave out spin–orbit coupling."], "structure": {"cell": {"a": 6.453}, "sites": [["Sc", "8c", 0.25, 0.25, 0.25], ["Ru", "4a", 0, 0, 0], ["Pt", "4b", 0.5, 0.5, 0.5]], "relaxed_in": "r²SCAN", "starting_structure": "a calculated one from the Materials Project"}, "values": {"mean_charges_e": {"Sc": 1.59, "Ru": -1.26, "Pt": -1.93}, "mean_basin_volumes_Å3": {"Sc": 9.8, "Ru": 22.1, "Pt": 25.3}}, "ground_state": {"method": "r²SCAN", "program": "our DFT code", "energy_above_hull_meV_per_atom": 16, "magnetic_order": "none"}, "notes_on_the_results": {"notes": ["The remaining notes are on the crystal's structure and ground state.", "The crystal lies 16 meV per atom above another structure of this formula, one from Alexandria in space group P4/mmm."]}, "run_times": {"this_property": ["Our DFT code, r²SCAN single point with Bader charges (4 atoms, 15×15×15 k-mesh): 11 s on 4 vCPUs (AMD EPYC)."]}}